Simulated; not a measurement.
{"film": "amorphous In–Ga–Zn oxide (In:Ga:Zn = 1:3:2)", "defect": "one H in an oxygen vacancy", "series": "Single H atoms in oxygen vacancies in amorphous In–Ga–Zn oxide (In:Ga:Zn = 1:3:2), from site to site", "method": "Plane-wave PAW DFT in our DFT code, at the one k-point (¼, ¼, ¼) and at the film's own fixed lattice. r²SCAN found the structures, with the middle of a smooth cutoff at 330 eV in the searches and then at 540 eV. HSE06, DD-PBE0 and HISS are single points at those structures, at 510 eV. DD-PBE0 has 1/ε∞ = 0.294 of exact exchange, by the film's calculated ε∞, and HISS is a double range-separated hybrid. An even number of electrons was relaxed without spin, and then tested for a lower magnetic state in r²SCAN, but in the hybrids only at saddles with a narrow gap. \"HSE06, relaxed\" is no single point, but has each structure converged again in HSE06. At each charge DFT relaxed starting structures about the site, and for a full shell that stayed there a learned potential proposed more. The lowest form at the site was taken, which needn't be the lowest in the cell. Where hops were searched, it then settled, step by step, into any lower minimum that it reaches with its electrons kept, either over less than 0.2 eV or, if that minimum is no hop away, by a way no higher than its lowest hop. Values are for the settled form unless they say otherwise. Only forms with the H on metal were searched, and a hydroxyl beside trapped electrons may lie lower. Further electrons count as the defect's if a metal within 4.2 Å of the H has a good share of them, so their trap may be a new bond beside it. Some starts at −1 moved metals or an O by 1 to 3 Å to make room for one, and how fast such a form arises is unknown. The learned potential followed up only the first round of those starts, and only where that gave a new or lower form. A formation energy has the Fermi level at the conduction edge, counts O from ½O₂ and H from ½H₂ at rest, and has Kumagai and Oba's correction for a charge's images. A level (q/q′) is the Fermi level at which those charges tie. Levels are counted from the same method's conduction edge in the perfect cell, with its atoms at rest, so a negative one is in the gap and a positive one in the band. That edge is at Γ, from a 2×2×2 mesh. Electrons that spread over more than a quarter of the atoms are the band's, and give no value. Atoms' shares and charges, lengths and harmonic wavenumbers are r²SCAN's. A free energy adds the ideal gas and three modes for each atom that comes or goes, and no other change in the film's vibrations or edges. To see whether the glass itself had relaxed, each full shell's form was undone, with any missing O put back in the best of up to 25 holes. A form one hop away wasn't, and may include such a gain. It's the end of one of the lowest few hops, and others may end lower. In, Ga and Zn count as bonded to O within 2.65, 2.35 and 2.5 Å, and to H within 2.45, 2.2 and 2.25. A bond to O is broken or made if it passes that by 0.15 Å on both sides. Coordinates are in Å from the O, the vacant site, the H or the middle of two H.", "film's_making": "The film is modelled by 8 cubic, periodic and stoichiometric cells of 168 atoms, with no surface and no hydrogen of their own. A learned potential cooled each from a melt, at 10 K/ps from 1,900 to 700 K, at no pressure. r²SCAN relaxed the cells to zero pressure, though a cube keeps a shear stress of about 1 GPa, and aged them: it put a vacancy (neutral, and +2) or a proton at each O, or a hydride beside each metal atom, relaxed, undid that and relaxed again, and kept any form that was over 0.04 eV lower with no O–O or metal–metal bond. A wider search can still find lower ones. A sputtered or ALD film isn't made so, and its structure may differ.", "known_errors": "At 34 sites r²SCAN's search was repeated with twice the effort and another seed. Of their 60 forms, 49 kept their energy within 0.05 eV. Seven came out lower, by up to 0.4 eV (about 30% of r²SCAN's gap), and four higher, by up to 0.75. Forms in five compositions were relaxed again in cells eight times as large, in r²SCAN at the lower cutoff and with no new search. Some bare vacancies then gave their electrons to the band, and fell by 0.4 to 1.5 eV (30% of r²SCAN's gap or more), so the small cell can hold forms that a film wouldn't. They were all three neutral ones whose filled level lay within 0.3 eV of the conduction edge, three of 13 from there to 0.7, and seven of nine at +1 within 0.6, but none of 13 deeper forms. With electrons kept at the defect, 39 levels moved by 0.05 eV (root mean square; 4% of that gap), and 81 formation energies by 0.06, but 20 others, in which more than five atoms move over 0.5 Å, by 0.18 (15%). At the same structures, 16 r²SCAN levels differed in VASP by 0.04 eV, and 40 formation energies by 0.07 (root mean squares; 3 and 5% of the gap). From each method's conduction edge, 29 levels lay on average 0.57 eV higher in r²SCAN than in the RPA with G₀W₀'s edge, and 0.40 higher in HSE06 (19 and 14% of G₀W₀'s gap). DD-PBE0's and HISS's differed from the RPA's by 2 and 5% of it (root mean squares), though their gaps are 17% wider. Those tests were made before starts that rearrange the film were added at −1. With about twice the starts, that form's energy then stayed within 0.05 eV at 11 of 16 sites, fell at two, by up to 0.7 eV (about half of r²SCAN's gap), and rose at three, by up to 0.5. In cells eight times as large, 20 forms with two electrons trapped beside one H were relaxed again too. Five of the nine whose filled level lay over r²SCAN's conduction edge or within 0.3 eV of it gave them to the band, but none of 11 deeper ones. With their electrons kept, their levels moved by 0.05 eV (root mean square; 3% of r²SCAN's gap). ", "lab_check": "We found no measured thermodynamic level or formation energy of this defect in an amorphous film, so those and their trends with composition are unchecked. In crystalline ZnO, r²SCAN makes H on an O site a shallow donor, as is observed. Five of hydrogen's harmonic wavenumbers in crystalline ZnO and In₂O₃ were 5.3% from measured ones in r²SCAN (root mean square, with the stretches' anharmonicity taken out), which just misses our bar of 5%. This defect's two were 8% low and 5% high. HSE06's gap of amorphous InGaZnO₄ is 21% under measured ones, and DD-PBE0's and HISS's are 8 to 9% over.", "cell": {"atoms": "In12 Ga36 Zn24 O96", "side_Å": 12.77, "film's_density_g/cm³": 5.48}, "site": "cell 6, site 134 (Ga2Zn), an O that was chosen at random, apart from its cell's others", "that_O_in_the_perfect_film": {"its_metals_(and_how_many_O_each_has)": "Ga at 1.82 Å (4 O), Ga at 1.83 Å (4 O), Zn at 1.99 Å (5 O)", "Bader_charge_e": -1.31, "electron's_potential_energy_over_the_mean_at_O_eV": -0.18, "atoms_within_3.5_Å_xyz": "O 0.00 0.00 0.00; Ga 0.78 -1.36 0.91; Ga -0.48 0.13 -1.76; Zn -1.87 0.28 0.62; O -2.14 0.92 -1.37; Ga 0.71 2.57 0.60; O -1.19 2.51 0.66; O 2.55 -1.02 0.94; O 0.07 -2.92 0.14; O 2.01 2.05 -0.64; O 1.00 1.74 2.18; O -2.61 -1.53 0.28; O -1.33 -1.36 -2.42; O 0.64 -1.28 2.80; O 0.62 0.89 -2.98; O -2.09 0.54 2.53; Zn -1.74 -2.78 -0.95"}, "cell's_gap_eV": {"r²SCAN": 1.71, "HSE06": 2.84, "DD-PBE0": 3.98, "HISS": 3.83, "HSE06, relaxed": 2.96}, "calculated_static_permittivity_in_the_correction": 11.3, "charges": [{"charge": "+1", "starting_structures": "28", "hydrogen_is": "H on metal", "hydrogen": [{"nearest_O_Å": 2.688, "its_metals": "Ga at 1.67 Å (3 O), Ga at 1.85 Å (3 O)", "Bader_charge_e": -0.46}], "from_the_chosen_site_Å": 0.29, "film's_change": {"furthest_move": "Ga by 0.69 Å", "move_over_0.5_Å": "1 Ga", "bonds_broken": "1 Ga–O", "bonds_made": "1 Ga–O"}, "atoms_within_3.5_Å_xyz": "H 0.00 0.00 0.00; Ga -0.59 0.25 -1.54; Ga 0.61 -1.29 1.17; Zn -2.19 0.53 0.80; O -0.30 -2.63 0.45; O -2.20 1.09 -1.13; O 2.33 -0.82 1.13; O 1.82 2.18 -0.43; O -1.46 -1.19 -2.22; O 0.48 1.05 -2.77; Ga 0.61 2.84 0.83; O -1.29 2.63 0.86; O 0.85 1.84 2.33; O -2.81 -1.27 0.38; O 0.49 -1.10 3.03; Zn -1.91 -2.63 -0.76", "H's_wavenumbers_cm⁻¹": [1553, 842, 646], "formation_energy_eV": {"r²SCAN": 3.98, "HSE06": 4.13, "DD-PBE0": 4.67, "HISS": 4.89, "HSE06, relaxed": 4.18}, "of_which_the_images'_correction_in_r²SCAN_eV": 0.11, "a_lower_form_one_hop_away": {"hop": "from H on metal to a hydroxyl", "barrier_in_r²SCAN_eV": 1.46, "formation_energy_eV": {"r²SCAN": 3.42, "HSE06": 3.52, "DD-PBE0": 4.1, "HISS": 4.41, "HSE06, relaxed": 3.57}}, "to_add_for_a_free_energy_eV": {"for its O, against 0.2 bar of O₂": {"100 °C": -0.41}, "for its H, against 0.05 bar of H₂": {"100 °C": 0.3, "250 °C": 0.42}, "note": "Those two gases can't be in equilibrium together. In H₂, water sets a far lower potential for O, which wasn't calculated."}}, {"charge": "0", "starting_structures": "11, of which 3 gave electrons to the conduction band", "hydrogen_is": "H on metal", "hydrogen": [{"nearest_O_Å": 2.517, "its_metals": "Ga at 1.56 Å (3 O), Ga at 1.95 Å (3 O)", "Bader_charge_e": -0.39}], "trapped_electrons": {"of_the_highest_filled_level": "Ga with 3 O has 25% (and gains 0.51 e), Zn with 4 O has 16% (and gains 0.20 e)", "closest_of_those_metals": "Ga–Zn at 2.70 Å, against 3.14 in the perfect film"}, "from_the_chosen_site_Å": 0.96, "film's_change": {"furthest_move": "O by 0.27 Å"}, "trapped_electrons'_Kohn–Sham_level_eV": {"r²SCAN": -0.38, "HSE06": -1.03, "DD-PBE0": -2.05, "HISS": -1.68, "HSE06, relaxed": -1.03}, "formation_energy_eV": {"r²SCAN": 4.63, "HSE06": 4.59, "DD-PBE0": 4.67, "HISS": 4.96, "HSE06, relaxed": 4.6}}, {"charge": "−1", "starting_structures": "50, of which 18 gave electrons to the conduction band, 3 trapped their charge elsewhere in the film and 5 went to another place or bonding", "hydrogen_is": "H on metal", "hydrogen": [{"nearest_O_Å": 2.355, "its_metals": "Ga at 1.53 Å (3 O)", "Bader_charge_e": -0.36}], "trapped_electrons": {"of_the_highest_filled_level": "Ga with 3 O has 24% (and gains 0.79 e), Zn with 3 O has 20% (and gains 0.41 e)", "closest_of_those_metals": "Ga–Zn at 2.37 Å, against 3.14 in the perfect film"}, "from_the_chosen_site_Å": 1.64, "film's_change": {"furthest_move": "Zn by 0.46 Å", "bonds_broken": "1 Zn–O"}, "atoms_within_3.5_Å_xyz": "H 0.00 0.00 0.00; Ga -1.25 0.61 -0.64; Ga -0.41 -0.51 2.15; O 2.13 -0.52 -0.86; O 1.42 -0.40 2.12; O -0.47 1.71 -1.94; O -2.36 -0.72 -1.31; O -0.92 -2.29 1.33; O 1.00 2.65 0.55; Ga 0.93 2.74 -1.27; O -2.82 1.43 0.03; Zn -2.51 0.56 1.93; Zn 1.55 -1.90 -2.20; In 2.90 -1.27 0.98; Zn -2.66 -2.20 0.22", "H's_wavenumbers_cm⁻¹": [2038, 785, 534], "trapped_electrons'_Kohn–Sham_level_eV": {"r²SCAN": -0.26, "HSE06": -0.92, "DD-PBE0": -1.92, "HISS": -1.49, "HSE06, relaxed": -1.0}, "formation_energy_eV": {"r²SCAN": 4.71, "HSE06": 4.37, "DD-PBE0": 3.97, "HISS": 4.34, "HSE06, relaxed": 4.34}, "of_which_the_images'_correction_in_r²SCAN_eV": 0.12, "to_add_for_a_free_energy_eV": {"for its O, against 0.2 bar of O₂": {"100 °C": -0.41}, "for its H, against 0.05 bar of H₂": {"100 °C": 0.32}, "note": "Those two gases can't be in equilibrium together. In H₂, water sets a far lower potential for O, which wasn't calculated."}}], "level_(+1/−1)_from_the_conduction_edge_eV": {"r²SCAN": 0.37, "HSE06": 0.12, "DD-PBE0": -0.35, "HISS": -0.27, "HSE06, relaxed": 0.08}, "that_level_with_the_lower_forms_one_hop_away_eV": {"r²SCAN": 0.65, "HSE06": 0.42, "DD-PBE0": -0.06, "HISS": -0.03, "HSE06, relaxed": 0.38}, "stable_charge_at_the_conduction_edge,_before_any_hop": {"r²SCAN": "+1", "HSE06": "+1", "DD-PBE0": "−1", "HISS": "−1", "HSE06, relaxed": "+1"}, "those_methods_agree_on_it": false, "formation_energy_of_this_site's_vacancy_with_no_H,_before_any_settling_elsewhere,_by_charge_eV": {"+2": {"r²SCAN": 5.17, "HSE06": 5.49, "DD-PBE0": 6.52, "HISS": 6.73, "HSE06, relaxed": 5.58}, "0": {"r²SCAN": 3.77, "HSE06": 3.64, "DD-PBE0": 3.75, "HISS": 4.12, "HSE06, relaxed": 3.65}}, "energy_of_filling_it_from_H₂,_for_each_H,_with_electrons_at_the_conduction_edge_eV": {"from charge 0 to +1": {"r²SCAN": 0.21, "HSE06": 0.49, "DD-PBE0": 0.92, "HISS": 0.77, "HSE06, relaxed": 0.53}, "from charge +2 to +1": {"r²SCAN": -1.19, "HSE06": -1.36, "DD-PBE0": -1.85, "HISS": -1.84, "HSE06, relaxed": -1.4}}, "notes": ["At charge 0, in r²SCAN, the highest filled level lies over the conduction edge or within 0.6 eV of it, so in a larger cell the band may take its electrons.", "At charge −1, in r²SCAN, the highest filled level lies over the conduction edge or within 0.3 eV of it, so in a larger cell the band may take its electrons."], "note_on_the_runs": "A run of rough relaxations has up to four, with the time of all and the steps of the longest.", "run_times": ["rough r²SCAN relaxations of a search, in our DFT code, 14 runs (168 atoms): 54 to 336 s each on 8 vCPUs (AMD EPYC).", "relaxations with a learned potential, and not DFT (168 atoms): 4 s on one shared H100.", "rough r²SCAN relaxations of a search, in our DFT code, 22 runs (168 atoms): 91 to 2,621 s each on 4 vCPUs (AMD EPYC, Intel Xeon).", "r²SCAN relaxation and single point, in our DFT code, 5 runs (168 atoms): 173 to 852 s each on 8 vCPUs (AMD EPYC, Intel Xeon).", "single points in HSE06, DD-PBE0, HISS, with the search for lower states, in our DFT code, 2 runs (168 atoms): 40 to 54 s each on one H200.", "HSE06 relaxation and single point, in our DFT code, 2 runs (168 atoms): 20 to 32 s each on one H200.", "r²SCAN force constants by finite differences, in our DFT code, 3 runs (168 atoms): 217 to 266 s each on 8 vCPUs (AMD EPYC, Intel Xeon).", "single points in HSE06, DD-PBE0, HISS, with the search for lower states, in our DFT code, 2 runs (168 atoms): 44 to 135 s each on one H100.", "HSE06 relaxation and single point, in our DFT code, 2 runs (168 atoms): 23 to 75 s each on one H100.", "the molecule O₂ in each method, in our DFT code (2 atoms): 68 s on one H200.", "the molecule H₂ in each method, in our DFT code (2 atoms): 68 s on one H200.", "single points in r²SCAN, HSE06, DD-PBE0, HISS, with the search for lower states, in our DFT code (168 atoms): 119 s on one H200.", "single points in HSE06, with the search for lower states, in our DFT code (168 atoms): 43 s on one H200."]}